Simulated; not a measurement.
{"formula": "La8Ga2Sb", "space_group": "C2/m", "property": "orbital make-up of the electronic states", "method": {"name": "r²SCAN, with Löwdin's projections of the states", "program": "our DFT code", "known_error": "In our tests on 61 crystals, our DFT code and VASP agreed within 0.05 eV on a centre and 1 point on a share nine times in ten, but another choice of orbitals often changes a share by 10 to 60% of itself, and typically moves a centre by 0.1 eV, or by 0.3 for an early metal's d and 0.7 for a metal's p."}, "notes": ["Our DFT code projects the states on free atoms' orbitals, made orthogonal by Löwdin's method, and our own script averages over energy, so counts and shares are approximate.", "A shell's centre is the mean energy of the middle 80% of its filled states, over all its element's atoms, and its marks are the means around their 10% and 90% points. Its count includes its share of the bonds, so a formally empty shell has one too.", "Energies are from the Fermi level, and states are counted down to −12 eV, or −17 for La 5d, Ga 4s, Ga 4p, Sb 5s and Sb 5p. A shell may have gaps between its marks, so its centre is a mean and needn't be a level. Weight in a distant band can pull a mark far out, and the centre too.", "Densities of states are of both spins, and are converged to about 5%, except beside narrow peaks and in dips. Those at the Fermi level are averaged over about 0.1 eV, so beside a steep edge they take in its tail.", "The rest of the states lies in shells that aren't named, such as most elements' outer s, or in no orbital, as between the atoms. Most metals' empty p shells aren't projected on, so their neighbours' counts and shares take in part of that weight.", "The d shell of La is wide enough to take in part of the neighbours' states, so its weight in the filled states and at the Fermi level can be too high.", "The f shell of La is empty in the free atom, so its count is mixed in from other states, and its weight in the filled states and at the Fermi level depends much on the projection.", "These states are calculated without spin–orbit coupling, which would split Sb 5p."], "values": {"filled_shells": {"La 5d": {"electrons_per_atom": 2.3, "centre_eV": -1.3, "lower_mark_eV": -4.2, "upper_mark_eV": -0.3}, "La 4f": {"electrons_per_atom": 0.1, "centre_eV": -0.88, "lower_mark_eV": -2.8, "upper_mark_eV": -0.1}, "Ga 4s": {"electrons_per_atom": 1.2, "centre_eV": -5.9, "lower_mark_eV": -6.1, "upper_mark_eV": -5.3}, "Ga 4p": {"electrons_per_atom": 2.0, "centre_eV": -1.39, "lower_mark_eV": -2.2, "upper_mark_eV": -0.5}, "Sb 5s": {"electrons_per_atom": 1.5, "centre_eV": -9.42, "lower_mark_eV": -9.5, "upper_mark_eV": -9.2}, "Sb 5p": {"electrons_per_atom": 3.6, "centre_eV": -2.83, "lower_mark_eV": -3.2, "upper_mark_eV": -1.6}}, "states_at_the_fermi_level_per_eV_per_atom": 0.96, "mean_states_per_eV_per_atom_in_ranges_from_the_fermi_level": {"−1.5 to 0 eV": 0.97, "−0.3 to 0 eV": 0.89, "0 to 0.3 eV": 0.99, "0 to 1.5 eV": 1.37}, "shares_at_the_fermi_level_percent": {"La 5d": 74, "La 4f": 10, "Ga 4p": 6, "Sb 5p": 2, "Ga 4s": 1, "the rest": 8}, "states_at_the_fermi_level_per_eV_per_atom_of_its_element": {"La 5d": 0.97, "La 4f": 0.13, "Ga 4s": 0.035, "Ga 4p": 0.31, "Sb 5s": 0.037, "Sb 5p": 0.16}}, "structure": {"cell": {"a": 17.944, "b": 4.917, "c": 8.317, "beta": 111.14}, "sites": [["La", "4i", 0.1103, 0, 0.437], ["La", "4i", 0.1705, 0, 0.9262], ["La", "4i", 0.3361, 0, 0.7412], ["La", "4i", 0.4444, 0, 0.2584], ["Ga", "4i", 0.2826, 0, 0.3207], ["Sb", "2a", 0, 0, 0]], "relaxed_in": "r²SCAN", "starting_structure": "a calculated one from the Alexandria database"}, "ground_state": {"method": "r²SCAN", "program": "our DFT code", "energy_above_hull_meV_per_atom": 77, "magnetic_order": "none"}, "notes_on_the_results": {"notes": ["Within 1.5 eV of the Fermi level the density of states, per eV and atom and averaged over about 0.1 eV, is highest (2.26) at the upper end of that range. Within 1.5 eV of the Fermi level it is lowest (0.80) at −1.25 eV."]}, "run_times": {"this_property": ["Our DFT code, r²SCAN single point with density of states (11 atoms, 320 k-points, 1,764-point k-mesh for the density of states): 1.9 min on 16 vCPUs (AMD EPYC)."]}}